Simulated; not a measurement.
{"material": "amorphous SiO₂/largely crystalline HfO₂ with an oxide layer of Hg, at 10.9×10¹⁴ cations/cm²", "family": "thinner and thicker dipole layers between amorphous silica and largely crystalline hafnia", "design": {"dopant": "Hg", "codopant": null, "share": 50, "cations": 12}, "added_cations_1e14_per_cm2": {"Hg": 10.88}, "method": "Learned potentials made this structure. NEP89 quenched the two films, and PET-MAD relaxed them, and then, with every mass set to 25 u, melted the middle of the stack at 5000 K, held it at 3200 K for 4.5 ps, cooled it to 1400 K in 9 ps and then to 100 K, and relaxed it. r²SCAN at 500 eV (PAW, Γ point, dipole correction) then relaxed it for up to 12 steps, towards 0.12 eV/Å. Atoms tagged 0 stayed where the potentials put them, and those tagged 2 moved as one body. The undoped stacks' and crystalline oxides' values were calculated beforehand in the DFT code, with the same PAW files. A threshold shift is the vacuum step of a blank, which is the same stack with a layer of HfO₂, less this stack's. The blank's layer has as many cations as this one. What HSE06 adds to the blank is taken from a blank with eight. No cell was tested for whether bonds still join the silica to the hafnia.", "check_against_measurements": "At this dose the method failed its check. With La, Al and Y, mean shifts from the blank were 0.37 V off, where predicting no shift gives 0.29, though the three came out in the measured order. From the stack with no layer, which wasn't the check's zero, they were 0.20 V off. The measured values were interpolated or scaled from other doses, and the other elements and quantities are unchecked at this one. No measured shift was compared for Hg.", "limits": "There is no silicon channel, gate metal or fixed charge, and the layer was put at the interface by hand. The potentials have no explicit long-range electrostatics. PET-MAD's energies favour large dipoles more than r²SCAN's do, so it probably exaggerates differences between layers. The slab's free faces can set its gap. The melt's height is fixed by an assumed volume for each oxide, which the added thickness mostly repeats.", "note": "This is one small glass. Its step scatters from glass to glass by 0.6 to 1.2 V, depending on the layer, so only the mean of many is a prediction. A state's shares are as the DFT code divides it among the atoms, and another division would give other shares.", "zero_of_the_shifts": "The blank only adds HfO₂ to HfO₂, which should shift nothing, yet its vacuum step lies 0.41 ± 0.05 V from that of the stack with no layer, for an unknown cause. So the zero of these shifts is unsure by about that much, and those from the blank were mostly more negative than the measured ones.", "r2SCAN": {"vacuum_step_hafnia_less_silica_eV": 0.425, "slab_gap_eV": 1.49, "highest_filled_state_shares": {"Si": 0.0, "O": 0.95, "Hf": 0.04, "Hg": 0.0}, "lowest_empty_state_shares": {"Si": 0.01, "O": 0.55, "Hf": 0.02, "Hg": 0.42}, "threshold_shift_V": -1.879, "largest_force_left_eV_per_angstrom": 0.104, "dopants": {"Hg": {"effective_coordination_number": 2.45, "oxygen_bond_angstrom": 2.082, "share_of_its_oxygens_on_Si": 0.24, "share_of_its_oxygens_on_Hf": 0.47}}, "Si_O_Si_bridges": 46, "oxygens_on_one_Si": 4, "O_O_bonds": 0}, "structure_from_the_learned_potentials": {"cell_angstrom": [10.5, 10.5, 30.0], "elements": "Si O Si O O O O O O Si O O Si O O O Si O O O Si O O O Si O O O O O Si O Si Si Si Si Si Si O O O O O Si Si O O O Si O O Si O Si Si O O Si O Si O O O O Si O O O O O Si O O O O Hf O O O O Hf O O Hf O Hf Hf O O O O O Hf O Hf O Hf O Hf Hf Hf O Hf O Hf O Hf O Hf O O Hf O O Hf O Hf O O O O O O Hf Hf Hf Hf O O O O Hf O O O O O O O O O Hf O O O O Hg O Hg O Hg Hg Hg O Hg Hg O O Hg O Hg Hg Hg O O O Hg O", "tags": "110101100111101110000000111110101111000111001001001010011001101110010001122221121222121211112112111212122211222112112211121112211222222211112212111111111111111111111111", "positions_angstrom": [[0.691, 6.07, 11.48], [9.926, 2.441, 11.684], [9.562, 9.841, 6.341], [9.848, 9.824, 14.235], [8.583, 8.67, 5.733], [7.913, 7.009, 10.507], [1.981, 1.876, 11.782], [3.155, 3.699, 7.896], [9.185, 4.072, 5.636], [3.448, 6.814, 10.865], [3.329, 0.369, 9.882], [0.392, 6.965, 10.133], [7.73, 8.328, 9.527], [2.905, 9.26, 7.628], [3.482, 8.22, 10.031], [4.622, 1.945, 11.562], [2.774, 9.468, 9.232], [1.441, 1.63, 7.332], [7.373, 2.01, 5.815], [2.531, 6.176, 7.346], [7.741, 3.559, 6.267], [5.068, 5.57, 7.626], [2.299, 7.861, 5.405], [6.284, 1.317, 8.087], [3.316, 1.001, 11.416], [1.162, 2.803, 9.561], [9.228, 8.946, 9.439], [5.207, 4.298, 12.379], [8.501, 0.315, 12.162], [8.574, 0.166, 7.358], [9.265, 9.523, 12.758], [7.752, 3.458, 7.923], [5.547, 5.802, 12.875], [7.029, 2.472, 8.972], [5.777, 3.06, 11.526], [8.458, 1.774, 11.483], [7.122, 0.737, 6.83], [2.515, 6.272, 5.728], [0.587, 4.054, 7.351], [7.167, 5.942, 12.772], [7.197, 2.558, 12.173], [3.47, 5.607, 9.768], [2.121, 0.061, 5.427], [1.067, 1.28, 5.763], [8.297, 6.848, 12.081], [4.037, 5.784, 5.251], [10.129, 0.573, 5.428], [1.216, 9.475, 9.574], [3.575, 5.255, 8.18], [0.416, 9.106, 6.852], [6.053, 3.337, 9.943], [7.108, 8.424, 6.432], [9.801, 6.246, 12.335], [5.492, 5.781, 6.065], [1.964, 9.177, 6.302], [6.734, 9.385, 10.172], [5.881, 3.944, 19.196], [1.657, 3.068, 8.068], [7.347, 8.009, 7.991], [0.879, 2.907, 11.13], [8.196, 8.298, 12.843], [6.373, 9.893, 6.272], [2.172, 6.676, 11.884], [3.597, 10.268, 12.456], [0.072, 8.573, 10.203], [0.985, 2.749, 5.054], [1.237, 5.369, 5.18], [8.152, 1.758, 9.902], [6.233, 7.219, 5.799], [6.572, 4.59, 5.739], [0.334, 4.105, 5.751], [10.46, 9.04, 11.766], [2.346, 9.214, 19.305], [2.357, 8.169, 23.126], [0.594, 3.235, 24.941], [4.106, 7.055, 23.413], [5.851, 5.648, 22.927], [0.576, 4.287, 21.037], [4.158, 9.469, 20.959], [7.61, 0.428, 24.878], [5.832, 0.094, 20.827], [4.102, 3.239, 24.939], [0.6, 0.426, 24.884], [4.099, 1.804, 23.414], [5.688, 9.952, 15.5], [0.606, 7.052, 23.419], [9.34, 5.382, 20.757], [7.597, 3.238, 24.937], [7.636, 6.792, 21.251], [9.356, 6.746, 19.247], [0.596, 9.506, 21.069], [7.612, 4.264, 21.011], [9.348, 4.388, 24.514], [5.911, 9.264, 19.091], [5.853, 5.358, 20.769], [2.344, 0.392, 22.929], [9.345, 0.099, 20.83], [0.878, 8.824, 17.185], [7.615, 2.719, 19.578], [2.347, 4.387, 24.514], [2.394, 0.114, 20.82], [5.849, 2.92, 23.119], [0.628, 8.073, 19.626], [4.098, 5.679, 24.88], [0.595, 1.802, 23.412], [4.112, 8.487, 24.941], [7.602, 8.0, 19.583], [0.591, 6.814, 21.255], [5.85, 4.389, 24.508], [7.605, 8.488, 24.939], [5.856, 8.172, 23.118], [4.093, 8.003, 19.405], [5.902, 6.746, 19.312], [9.348, 5.648, 22.934], [2.363, 5.384, 20.779], [9.334, 3.946, 19.185], [9.358, 9.64, 24.51], [9.359, 8.169, 23.126], [2.336, 3.951, 19.258], [0.626, 2.432, 17.421], [7.574, 9.474, 21.022], [0.61, 8.484, 24.946], [4.009, 7.851, 17.323], [4.086, 2.777, 19.548], [0.603, 2.785, 19.637], [7.601, 1.804, 23.408], [5.858, 9.637, 24.509], [0.651, 1.541, 21.291], [4.077, 6.772, 21.19], [5.853, 0.395, 22.927], [7.596, 5.68, 24.886], [7.605, 7.055, 23.414], [4.102, 0.428, 24.883], [2.347, 2.916, 23.129], [9.354, 0.394, 22.923], [2.342, 5.644, 22.931], [2.281, 6.727, 19.275], [7.506, 7.956, 17.166], [2.346, 1.442, 19.298], [4.117, 4.243, 20.999], [0.6, 5.677, 24.891], [2.357, 9.637, 24.515], [7.589, 1.519, 21.26], [9.348, 2.922, 23.121], [7.592, 2.045, 17.52], [5.769, 1.456, 19.372], [2.54, 3.79, 16.482], [9.344, 9.225, 19.238], [0.891, 0.378, 17.411], [4.063, 1.529, 21.27], [0.94, 0.532, 14.381], [9.442, 8.49, 16.715], [6.604, 0.162, 17.419], [0.989, 4.483, 11.456], [9.402, 3.262, 16.606], [5.232, 7.958, 15.219], [7.688, 4.219, 15.735], [1.218, 5.264, 15.947], [5.349, 9.558, 11.578], [4.792, 6.809, 11.8], [5.901, 3.389, 16.563], [4.051, 0.577, 15.174], [2.494, 6.699, 16.621], [5.072, 6.074, 14.394], [4.117, 2.684, 17.298], [9.412, 1.465, 19.413], [7.582, 6.062, 16.498], [2.451, 1.726, 14.841]]}, "structure_after_r2SCAN": {"cell_angstrom": [10.5, 10.5, 30.0], "elements": "Si O Si O O O O O O Si O O Si O O O Si O O O Si O O O Si O O O O O Si O Si Si Si Si Si Si O O O O O Si Si O O O Si O O Si O Si Si O O Si O Si O O O O Si O O O O O Si O O O O Hf O O O O Hf O O Hf O Hf Hf O O O O O Hf O Hf O Hf O Hf Hf Hf O Hf O Hf O Hf O Hf O O Hf O O Hf O Hf O O O O O O Hf Hf Hf Hf O O O O Hf O O O O O O O O O Hf O O O O Hg O Hg O Hg Hg Hg O Hg Hg O O Hg O Hg Hg Hg O O O Hg O", "tags": "110101100111101110000000111110101111000111001001001010011001101110010001122221121222121211112112111212122211222112112211121112211222222211112212111111111111111111111111", "positions_angstrom": [[0.728, 6.053, 11.468], [9.969, 2.398, 11.671], [9.562, 9.841, 6.341], [9.865, 9.846, 14.192], [8.583, 8.67, 5.733], [7.972, 6.987, 10.476], [2.043, 1.871, 11.726], [3.155, 3.699, 7.896], [9.185, 4.072, 5.636], [3.478, 6.802, 10.854], [3.373, 0.363, 9.844], [0.427, 6.942, 10.113], [7.768, 8.312, 9.52], [2.905, 9.26, 7.628], [3.519, 8.201, 10.008], [4.696, 1.861, 11.577], [2.8, 9.457, 9.232], [1.441, 1.63, 7.332], [7.373, 2.01, 5.815], [2.531, 6.176, 7.346], [7.741, 3.559, 6.267], [5.068, 5.57, 7.626], [2.299, 7.861, 5.405], [6.284, 1.317, 8.087], [3.359, 0.967, 11.391], [1.145, 2.804, 9.548], [9.265, 8.925, 9.398], [5.212, 4.252, 12.36], [8.506, 0.279, 12.112], [8.574, 0.166, 7.358], [9.267, 9.501, 12.742], [7.752, 3.458, 7.923], [5.592, 5.754, 12.837], [7.041, 2.465, 8.974], [5.809, 3.018, 11.531], [8.492, 1.75, 11.468], [7.122, 0.737, 6.83], [2.515, 6.272, 5.728], [0.587, 4.054, 7.351], [7.209, 5.87, 12.689], [7.243, 2.547, 12.161], [3.467, 5.591, 9.762], [2.121, 0.061, 5.427], [1.067, 1.28, 5.763], [8.333, 6.817, 12.055], [4.037, 5.784, 5.251], [10.129, 0.573, 5.428], [1.247, 9.462, 9.594], [3.575, 5.255, 8.18], [0.416, 9.106, 6.852], [6.058, 3.312, 9.945], [7.108, 8.424, 6.432], [9.839, 6.23, 12.316], [5.492, 5.781, 6.065], [1.964, 9.177, 6.302], [6.773, 9.352, 10.194], [6.042, 3.759, 18.862], [1.657, 3.068, 8.068], [7.347, 8.009, 7.991], [0.915, 2.89, 11.124], [8.211, 8.259, 12.828], [6.373, 9.893, 6.272], [2.201, 6.673, 11.867], [3.584, 10.192, 12.387], [0.096, 8.548, 10.192], [0.985, 2.749, 5.054], [1.237, 5.369, 5.18], [8.177, 1.758, 9.886], [6.233, 7.219, 5.799], [6.572, 4.59, 5.739], [0.334, 4.105, 5.751], [10.457, 9.002, 11.751], [2.491, 9.024, 18.989], [2.52, 7.93, 22.813], [0.757, 2.996, 24.628], [4.269, 6.816, 23.1], [6.015, 5.409, 22.614], [0.735, 4.058, 20.724], [4.333, 9.246, 20.622], [7.774, 0.189, 24.565], [5.999, -0.109, 20.529], [4.265, 3.0, 24.626], [0.764, 0.187, 24.571], [4.263, 1.565, 23.101], [5.938, 9.982, 15.175], [0.769, 6.813, 23.106], [9.504, 5.161, 20.445], [7.761, 2.999, 24.624], [7.794, 6.556, 20.928], [9.512, 6.536, 18.927], [0.754, 9.274, 20.763], [7.772, 4.034, 20.696], [9.512, 4.149, 24.201], [6.099, 9.076, 18.752], [6.014, 5.149, 20.455], [2.508, 0.152, 22.616], [9.508, -0.119, 20.52], [1.023, 8.6, 16.875], [7.785, 2.515, 19.279], [2.511, 4.148, 24.201], [2.546, -0.099, 20.517], [6.013, 2.68, 22.806], [0.79, 7.853, 19.326], [4.262, 5.44, 24.567], [0.759, 1.562, 23.099], [4.276, 8.248, 24.628], [7.768, 7.779, 19.292], [0.755, 6.576, 20.928], [6.014, 4.15, 24.195], [7.769, 8.249, 24.626], [6.02, 7.932, 22.804], [4.245, 7.799, 19.106], [6.056, 6.555, 18.995], [9.512, 5.409, 22.62], [2.525, 5.17, 20.471], [9.496, 3.749, 18.857], [9.522, 9.401, 24.197], [9.523, 7.93, 22.813], [2.505, 3.753, 18.945], [0.803, 2.229, 17.114], [7.73, 9.245, 20.713], [0.774, 8.245, 24.633], [4.153, 7.78, 17.014], [4.252, 2.574, 19.254], [0.765, 2.581, 19.325], [7.765, 1.565, 23.095], [6.022, 9.398, 24.196], [0.822, 1.308, 20.96], [4.239, 6.545, 20.868], [6.017, 0.156, 22.614], [7.76, 5.441, 24.573], [7.769, 6.816, 23.1], [4.266, 0.189, 24.57], [2.51, 2.677, 22.816], [9.518, 0.155, 22.61], [2.506, 5.404, 22.618], [2.46, 6.527, 18.958], [7.646, 7.739, 16.867], [2.506, 1.233, 18.968], [4.286, 4.017, 20.696], [0.763, 5.438, 24.578], [2.521, 9.398, 24.202], [7.755, 1.286, 20.938], [9.511, 2.683, 22.808], [7.752, 1.864, 17.203], [5.929, 1.269, 19.077], [2.72, 3.675, 16.198], [9.506, 9.023, 18.92], [1.119, 0.146, 17.222], [4.214, 1.3, 20.948], [1.029, 0.47, 14.283], [9.588, 8.263, 16.464], [6.889, -0.054, 17.252], [1.02, 4.467, 11.446], [9.568, 3.034, 16.324], [5.45, 7.982, 15.056], [7.856, 4.01, 15.453], [1.45, 5.14, 15.579], [5.375, 9.515, 11.589], [4.835, 6.764, 11.758], [6.063, 3.196, 16.286], [4.224, 0.503, 15.001], [2.694, 6.578, 16.287], [5.166, 6.047, 14.351], [4.26, 2.5, 16.978], [9.576, 1.255, 19.095], [7.742, 5.844, 16.223], [2.602, 1.61, 14.607]]}, "run_times": ["melt and quench of 2 cells with the learned potential PET-MAD, 64 runs (168 atoms): 2,185 to 7,542 s each on 4 vCPUs (AMD EPYC, Intel Xeon).", "r²SCAN relaxation, 117 runs (168 atoms): 182 to 1,627 s each on 16 vCPUs (AMD EPYC, Intel Xeon).", "HSE06 single point, 3 runs (168 atoms): 560 to 1,955 s each on 16 vCPUs (AMD EPYC, Intel Xeon)."]}